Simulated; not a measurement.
{"what": "Modifying a surface, as before an etch: added HCl, on hydroxylated monoclinic ZrO₂(-111), with 4.5 bridging OH per nm²", "coverage": "2 HCl molecules in the cell, which is 1.5 per nm², or 2/3 for each (1×1) cell of the unreconstructed face", "series": "The coverage changes, through 1, 2, 4, 6 and 8 in the cell.", "method": "Plane-wave PAW DFT in our DFT code, with a smooth cutoff centred on 570 eV, a Γ-centred 2×2 mesh, a dipole correction, and Gaussian smearing of 0.02 eV, extrapolated to zero. Slabs and gases were relaxed in r²SCAN+rVV10. RPBE, rev-vdW-DF2 and HSE06 are single points on the r²SCAN+rVV10 structures and lattice, and of those only rev-vdW-DF2 has dispersion. The cell keeps the untreated lattice, so a modified layer can be strained. Energies have no zero-point, thermal or spin–orbit terms, and none is a barrier. Each slab's energy had a search for lower electronic states, spin-polarised ones included (a lighter one in HSE06). Each gas is the lowest of a few shapes, in each functional's own lowest spin, which needn't be the measured ground state.", "starting_surface": "Zr₃₆H₁₂O₇₈, over 133.1 Å². The slab was cut from the bulk crystal, with 3 trilayers, of which the lowest is held. Water was split on it, at places that were sought with the learned potential PET-MAD and ranked in r²SCAN+rVV10. Its back has the same ending, which is held too. Every OH bridges two Zr, whereas half of those on the like face of HfO₂ are terminal, so the two differ in their sites as well as their cation.", "search": "Basin hopping with short anneals, on the learned potentials PET-MAD-XS and PET-MAD-S (1.6), which have no spin, tried 4,643 structures, with the added atoms on the surface, in its bonds and beneath it. From the lowest, 200 more were tried on another learned potential. The lowest structures on like materials, at a neighbouring coverage (after a further search) and with other added elements were also tried here, first on a learned potential. The surface's own atoms could move, but none was added or lost. A structure didn't count if a molecule had come off (but for a hydride that hydrogen bonds hold), if two like added atoms had bonded, if one lay among the held atoms, or if it stood over 6 Å above the starting top. DFT calculated 22 of them and relaxed 20, with PET-MAD-S choosing the optimiser's steps. The lowest in this cell needn't be the real surface's form, nor one that it can reach.", "known_errors": "This surface's values haven't been checked against measurements. On elemental metals, r²SCAN+rVV10 overbound 14 measured adatoms by a mean 12% of their bonds (0.41 eV), and RPBE erred by 5%. Against nine measured enthalpies of reactions among main-group gases, the bare electronic energies were off by a mean 2% (0.16 eV) in r²SCAN+rVV10, 8% in RPBE, 5% in rev-vdW-DF2 and 2% in HSE06. Against four of tungsten's fluorides, which also lack spin–orbit coupling, r²SCAN+rVV10 overbound by a mean 7% (0.9 eV). Removal energies haven't been checked against measurements, and aren't etch rates. They can jump by several eV between coverages, with how well the hole heals. Of about 1,600 whose remaining atoms another calculation also reached, a fifth were over 10% lower with the rest in its lowest known form. RPBE's removal energies can be far below the others'. In one test each on Si, TiN and HfO₂, relaxing the slabs in RPBE at its own volume raised them by 1, 5 and 19% (up to 0.65 eV), which closed under a fifth of that difference. A second search, twice as hard and from another seed, ended over 0.05 eV a cell above or below the first in 3 of 78 plain overlayers, and in 33 of 76 rebuilt layers. Those 33 differed by a median 3% of the mean reaction energy (0.04 eV), and four by over 10%. On the same structures and one k-point, VASP differed from our DFT code by a mean 0.7% in both 173 reaction energies (0.01 eV) and 100 removal energies (0.03 eV). Lower structures can still have been missed. A rebuilt layer's shift of levels depends on the structure that its search ended in, which all the methods share. In 76 such layers a second search moved it by a mean 22% (0.24 eV) in r²SCAN+rVV10, and by up to 2 eV, with a change of sign. It moved 78 plain overlayers' shifts by a mean 4%, and seven of those by 0.05 to 0.5 eV.", "lowest_structure_in_r²SCAN+rVV10": "Back bonds broken in the cell: 4 (4 of them to the starting surface's bridging OH, NHₓ or F). Added atoms that lie beneath a neighbour, other than H on N, O or a halogen: 0. Still whole: 0 of the 2 HCl. New bonds among the surface's own atoms: 1 Zr–O. Formed, and still on the surface: 2 H₂O (2 bonded to an atom of the surface).", "reaction_energies_eV (negative is downhill)": [{"reaction": "HCl(g) → HCl(surface, split or whole)", "mean_from_the_starting_surface": {"r²SCAN+rVV10": -1.84, "RPBE": -1.2, "rev-vdW-DF2": -1.65, "HSE06": -1.63}, "methods_on_its_sign": "they agree", "mean_from_1_to_2_in_the_cell": {"r²SCAN+rVV10": -1.76, "RPBE": -1.21, "rev-vdW-DF2": -1.59, "HSE06": -1.61}}], "taking_off_an_atom": {"about": "The energy to take one atom of the surface into the gas, alone or with ligands from within 5 Å. PET-MAD-S ranked up to 12 unlike atoms that have enough within that reach, mostly with only their own and the nearest others, and DFT relaxed what the easiest of those left behind. That had no further search, so each value is an upper bound on its reaction's energy in this cell. A lone atom was taken from a modified site. Bonds and moves are net changes, since a like atom can drop into the hole. Only these products were tried.", "from_this_surface": [{"leaves_as": "H₂O(g)", "its_unpaired_electrons_in_r²SCAN+rVV10": 0, "energy_eV": {"r²SCAN+rVV10": 1.18, "RPBE": 0.74, "rev-vdW-DF2": 1.07, "HSE06": 1.03}, "methods_on_the_sign": "they agree", "bonds_cut": {"Zr–O": 1}, "its_ligands": "It had 2 of its 2 ligands already.", "atoms_tried": 12, "largest_move_of_the_rest_Å": 1.56}]}, "the_modified_layer": {"about": "All in r²SCAN+rVV10, as means over each group. For the surface's own atoms, two numbers are the values before and after the modification. Bonds are judged by distance. A back bond joins two of the starting surface's atoms, other than H and terminal groups, and counts as broken once it's 25% longer or another atom has gone into it. ICOHP (more negative for a stronger covalent bond, and not a bond energy) and the bond order ICOBI come from our DFT code's own, still provisional projection, and compare only between bonds of the same elements. Bader's charges are left out where their basins are in doubt. Löwdin's depend on the projection, and show only trends.", "added_atoms": [{"atoms": "2 Cl, bonded to 1 Zr", "height_over_those_Å": 2.42, "Bader_charge_e": -0.74, "Löwdin_charge_e": -0.47, "Cl–Zr": {"length_Å": 2.602, "ICOHP_eV": -3.22, "ICOBI": 0.52}}, {"atoms": "2 H, bonded to 1 O", "height_over_those_Å": 0.13, "Bader_charge_e": 0.64, "Löwdin_charge_e": 0.42, "H–O": {"length_Å": 0.991, "range_Å": [0.97, 1.02], "ICOHP_eV": -8.78, "ICOBI": 0.71}}], "lowest_and_highest_added_atom_over_the_starting_top_Å": [0.12, 0.77], "mean_distance_to_the_nearest_like_added_atom_Å": {"Cl": 6.1, "H": 3.84}, "the_surface's_atoms": [{"atoms": "2 O, bonded to 1 H of the added atoms", "rise_Å": 0.77, "Bader_charge_e": [-1.26, -1.24], "change_of_Löwdin_charge_e": 0.09, "back_bonds_an_atom": {"before": 2.0, "kept": 0.5, "broken": 1.5, "new": {"Zr": 0.5}}, "kept_back_bonds": {"to": "Zr", "length_Å": [2.366, 2.31], "ICOHP_eV": [-2.55, -2.81], "ICOBI": [0.362, 0.336]}}, {"atoms": "2 Zr, bonded to 1 Cl of the added atoms", "rise_Å": -0.02, "Bader_charge_e": [2.67, 2.65], "change_of_Löwdin_charge_e": -0.06, "back_bonds_an_atom": {"before": 7.0, "kept": 6.0, "broken": 1.0}, "kept_back_bonds": {"to": "O", "length_Å": [2.177, 2.16], "ICOHP_eV": [-3.87, -4.01], "ICOBI": [0.515, 0.527]}}], "broken_back_bonds_in_the_cell": 4}, "levels_eV": {"about": "The edges are the highest filled and lowest empty levels on the mesh, from the vacuum over the top face. The whole slab's are often states of its untreated back. They are a thin slab's, which may be surface states, and aren't the bulk's ionisation energy or electron affinity.", "edges": {"r²SCAN+rVV10": {"before": {"whole_slab": [-6.5, -2.13]}, "after": {"whole_slab": [-6.84, -2.61]}}, "HSE06": {"before": {"whole_slab": [-7.2, -1.72]}, "after": {"whole_slab": [-7.5, -2.23]}}}, "rise_of_the_vacuum_level_over_the_held_atoms'_potential": {"r²SCAN+rVV10": 0.48, "RPBE": 0.5, "rev-vdW-DF2": 0.45, "HSE06": 0.51}}, "other_structures": {"others_that_r²SCAN+rVV10_relaxed_to_within_0.01_to_0.2_eV_a_cell": 7, "some_with_other_sites_or_bonds (which needn't be the next lowest)": [{"r²SCAN+rVV10_energy_above_this_one_eV_a_cell": -0.01, "added_atoms": "2 Cl bonded to 1 Zr; 2 H bonded to 1 O. Broken bonds of the surface's own: 5. New ones: 2."}]}, "structure": {"about": "Relaxed in r²SCAN+rVV10, in Cartesian Å, and without its 79 deepest atoms.", "cell": [[11.97, 0.0, 0.0], [-4.981, 11.115, 0.0], [0.0, 0.0, 30.0]], "added": ["H 3.46 0.67 13.20", "Cl -3.76 9.29 12.91", "H 6.25 3.24 12.65", "Cl 2.56 7.01 12.54"], "others": ["H -1.92 10.28 13.09", "O -1.18 10.91 12.95", "H 8.30 2.42 12.93", "H 5.32 4.50 12.80", "O 5.28 3.55 12.64", "H 1.13 9.60 12.52", "H 7.21 6.90 12.33", "O 7.72 2.83 12.28", "H 0.10 1.87 12.27", "O 0.38 2.63 11.74", "O 6.68 6.33 11.74", "O 1.16 10.05 11.67", "O 3.28 1.74 11.13", "O -2.34 5.44 11.12", "O 4.03 9.21 11.08", "O 9.79 1.63 11.00", "O -1.53 9.02 10.90", "O 4.11 5.34 10.82", "O 0.15 5.22 10.75", "Zr -0.56 11.02 10.73", "Zr 5.03 7.32 10.69", "Zr -1.24 3.59 10.67", "O 5.76 1.49 10.64", "O 6.42 8.89 10.52", "Zr 4.55 3.33 10.48", "O 0.29 0.19 10.47", "Zr -1.09 7.02 10.39", "Zr 5.25 10.73 10.38", "Zr 7.72 2.08 10.34", "Zr -3.58 9.44 10.33", "Zr 2.06 5.80 10.29", "O 6.54 3.91 10.12", "O 0.87 7.61 10.11", "Zr 7.83 5.46 10.05", "Zr 1.55 1.78 10.05", "Zr 2.21 9.18 10.04", "O 2.43 3.76 9.72", "O -3.20 7.46 9.69", "O 8.14 0.09 9.68", "O -2.36 11.04 9.49", "O 8.97 3.63 9.46", "O 3.31 7.38 9.43", "O 0.50 10.25 9.17", "O 6.11 6.54 9.16", "O -0.19 2.86 9.15", "O 4.51 2.90 8.45", "O -1.14 6.58 8.45"]}, "second_search": {"method": "A random sample of series was searched again, twice as hard and from another seed, with the same DFT. The rest of this record is the first search's.", "lowest_structure_in_r²SCAN+rVV10": "Back bonds broken in the cell: 4 (4 of them to the starting surface's bridging OH, NHₓ or F). Added atoms that lie beneath a neighbour, other than H on N, O or a halogen: 0. Still whole: 0 of the 2 HCl. New bonds among the surface's own atoms: 1 Zr–O. Formed, and still on the surface: 2 H₂O (2 bonded to an atom of the surface).", "mean_energy_of HCl(g) → HCl(surface, split or whole), eV": {"r²SCAN+rVV10": -1.79, "RPBE": -1.12, "rev-vdW-DF2": -1.59}, "rise_of_the_vacuum_level_eV": {"r²SCAN+rVV10": 0.46, "RPBE": 0.47, "rev-vdW-DF2": 0.43}}, "run_times": ["r²SCAN+rVV10 relaxation of the starting surface in our DFT code, with other functionals' single points (126 atoms): 609 s on 16 vCPUs (AMD EPYC).", "r²SCAN+rVV10 relaxations of a gas in our DFT code, with other functionals' single points, 2 runs (2 to 3 atoms): 291 to 800 s each on 8 vCPUs (AMD EPYC).", "relaxations with the treatment undone, on the learned potential PET-MAD-S (1.6): 94 s on 16 vCPUs (AMD EPYC).", "HSE06 single points in our DFT code, from r²SCAN+rVV10's states, 2 runs (126 to 130 atoms): 54 to 87 s each on one H200.", "basin hopping on the learned potentials PET-MAD-XS and PET-MAD-S (1.6), 5 runs (130 atoms): 1,426 to 2,807 s each on 16 vCPUs (AMD EPYC, Intel Xeon).", "random changes to structures, with no calculation, 2 runs: 7 to 9 s each on 4 vCPUs (AMD EPYC).", "relaxations with a learned potential, and not DFT, 5 runs (130 atoms): 1 to 41 s each on one shared H100.", "r²SCAN+rVV10 relaxations of a coverage's candidates in our DFT code, with other functionals' single points, 4 runs (130 atoms): 1,243 to 2,756 s each on 16 vCPUs (AMD EPYC, AMD EPYC 9755, Intel Xeon 6975P-C).", "r²SCAN+rVV10 relaxations of the surfaces that products leave behind, in our DFT code, with other functionals' single points (127 atoms): 1,540 s on 16 vCPUs (AMD EPYC)."]}